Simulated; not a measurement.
{"formula": "La3ScSi2", "space_group": "Immm", "property": "electric field gradients and quadrupole couplings", "method": {"name": "r²SCAN", "program": "dft", "known_error": "In our tests on 74 crystals, none a known magnet or with a U, 83 quadrupole couplings lay typically 10% from the measured ones, but small ones can be far off, and in four salts with nearly degenerate d orbitals Fe's Mössbauer splittings were mostly 1.6 to 3 times too large."}, "notes": ["The gradients are for atoms at rest. Vzz is the tensor's principal value of largest size. A coupling is the size of eQVzz/h, for the isotope's tabulated quadrupole moment Q (Stone, IAEA, INDC(NDS)-0833, 2021). A site's number counts its element's sites in the structure's order.", "The gradients are those of the magnetic state, whose order, uneven filling of the orbitals or slight distortion can give a site a gradient or an asymmetry that the structure's symmetry forbids. Where it makes a site's atoms differ, the largest is given. An NQR line leaves out the hyperfine field of that order, which would split it."], "caution": "Some of these results are doubtful; see the notes after them.", "structure": {"cell": {"a": 4.361, "b": 4.675, "c": 16.45}, "sites": [["La", "2a", 0, 0, 0], ["La", "4j", 0.5, 0, 0.1806], ["Sc", "2c", 0.5, 0.5, 0], ["Si", "4j", 0.5, 0, 0.3739]], "relaxed_in": "r²SCAN", "starting_structure": "a calculated one from the Alexandria database"}, "values": {"sites": {"La1": {"Vzz_1e21_V_per_m2": 20.4, "asymmetry": 0.24, "isotope": "139La", "quadrupole_coupling_size_MHz": 102, "highest_NQR_line_MHz": 21.6}, "La2": {"Vzz_1e21_V_per_m2": 3.15, "asymmetry": 0.13, "isotope": "139La", "quadrupole_coupling_size_MHz": 15.7, "highest_NQR_line_MHz": 3.36}, "Sc": {"Vzz_1e21_V_per_m2": 3.89, "asymmetry": 0.72, "Vzz_axis": "along b", "isotope": "45Sc", "quadrupole_coupling_size_MHz": 20.7, "highest_NQR_line_MHz": 4.19}, "Si": {"Vzz_1e21_V_per_m2": 1.63, "asymmetry": 0.21}}}, "ground_state": {"method": "r²SCAN", "program": "dft", "energy_above_hull_meV_per_atom": 73, "magnetic_order": "ferromagnetic"}, "notes_on_the_results": {"notes": ["At La1, La2 and Si, a coarser mesh of k-points may change the gradient by up to a quarter, or by 0.04 × 10²¹ V/m² where it is small.", "The remaining notes are on the crystal's structure and ground state.", "DFT often gives a metal weak moments that the real one lacks, so this one's may not be real."]}, "run_times": {"this_property": ["r²SCAN single point with electric field gradients, 2 runs (6 atoms, spin-polarised): 32 s (1,125 k-points) and 50 s (2,688 k-points) on 16 vCPUs (AMD EPYC)."]}}